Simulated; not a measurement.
{"formula": "CsNO3", "space_group": "P3_1", "property": "relaxed structure and ground state", "method": {"name": "revPBE", "program": "dft", "in_general": "The crystal is relaxed with density functional theory in a plane-wave PAW code, using revPBE, a GGA functional, with spin. DFT starts from a learned potential's guess (PET-MAD or PET-OMat) where that lies near the starting structure, and from the starting structure too where the guess goes far. A few collinear magnetic orders are tried wherever a moment survives, and the relaxation keeps the starting symmetry unless such an order lowers it. All this is at 0 K, for perfectly ordered crystals, without zero-point energy, spin–orbit coupling, a Hubbard U or long-range dispersion forces."}, "values": {"volume_Å3_per_atom": 22.08, "density_g_per_cm3": 2.93, "formation_energy_eV_per_atom": -0.882, "band_gap_eV": 3.38, "least_direct_gap_eV": 3.4, "magnetic_order": "none"}, "structure": {"cell": {"a": 11.953, "c": 8.03}, "sites": [["Cs", "3a", 0.099, 0.2203, 0], ["Cs", "3a", 0.1161, 0.5385, 0.3773], ["Cs", "3a", 0.4554, 0.2497, 0.3955], ["N", "3a", 0.0819, 0.8727, 0.136], ["N", "3a", 0.1211, 0.5789, 0.8421], ["N", "3a", 0.4528, 0.2156, 0.9247], ["O", "3a", 0.0553, 0.2498, 0.4122], ["O", "3a", 0.0637, 0.8068, 0.2668], ["O", "3a", 0.066, 0.4629, 0.7926], ["O", "3a", 0.0917, 0.6084, 0.9804], ["O", "3a", 0.1337, 0.1187, 0.3926], ["O", "3a", 0.2079, 0.6679, 0.7513], ["O", "3a", 0.3999, 0.2794, 0.9703], ["O", "3a", 0.422, 0.1532, 0.7891], ["O", "3a", 0.5393, 0.2138, 0.0172]], "relaxed_in": "revPBE", "starting_structure": "a calculated one from the Materials Project", "before_relaxation": {"space_group": "P3_1", "cell": {"a": 10.846, "c": 7.681}, "sites": [["Cs", "3a", 0.099, 0.2217, 0], ["Cs", "3a", 0.1089, 0.5537, 0.3512], ["Cs", "3a", 0.4451, 0.2305, 0.3765], ["N", "3a", 0.0977, 0.8997, 0.1348], ["N", "3a", 0.136, 0.5983, 0.8257], ["N", "3a", 0.4677, 0.2278, 0.9083], ["O", "3a", 0.0091, 0.2324, 0.4275], ["O", "3a", 0.0718, 0.8179, 0.2624], ["O", "3a", 0.0745, 0.4668, 0.8003], ["O", "3a", 0.103, 0.6503, 0.9523], ["O", "3a", 0.1097, 0.1049, 0.3781], ["O", "3a", 0.2337, 0.6821, 0.7225], ["O", "3a", 0.4222, 0.3107, 0.9466], ["O", "3a", 0.4229, 0.1486, 0.7768], ["O", "3a", 0.561, 0.224, 0.0044]]}}, "notes_on_the_results": {"notes": ["Relaxed CsNO₃: space group P3_1, 45 atoms in the primitive cell, 22.08 Å³ per atom, 2.93 g/cm³", "Neighbours: Cs1 and Cs2 have 11 O at 3.16 to 4.04 Å [more O from 4.18 Å]. Cs3 has 10 O at 3.29 to 3.68 Å [2 more O at 4.23 to 4.26 Å]. N1, N2 and N3 have 3 O at 1.26 to 1.28 Å. O1 has 1 N at 1.27 Å and 2 Cs at 3.16 and 3.40 Å. O2, O5, O6, O8 and O9 have 1 N at 1.27 to 1.28 Å and 4 Cs at 3.29 to 3.93 Å. O3, O4 and O7 have 1 N at 1.26 to 1.27 Å and 3 Cs at 3.31 to 3.87 Å. The shortest Cs–N distance is 3.75 Å.", "DFT ends in this structure from a learned potential's guess, which lay near the starting structure.", "Formation energy: −0.882 eV per atom, from bcc Cs (space group Im-3m), N₂ molecules and O₂ molecules.", "Magnetism: no moments survive from a start with parallel spins.", "Band gap (revPBE): 3.38 eV, indirect, from Γ to L. The least direct gap is 3.40 eV, at L."]}, "run_times": {"this_calculation": ["The learned potential PET-MAD, first guess at the structure, which DFT may not use (45 atoms): 22 s on 4 vCPUs (Intel Xeon).", "revPBE single point (45 atoms, 12 k-points, spin-polarised): 57 s on 4 vCPUs (Intel Xeon).", "revPBE single point (45 atoms, 48 k-points): 24 s on 16 vCPUs (AMD EPYC).", "revPBE relaxation, 2 runs (45 atoms): 10 s (9 k-points, 2 steps) and 78 s (12 k-points, 11 steps) on 16 vCPUs (Intel Xeon).", "revPBE single point with band energies, 2 runs (45 atoms, 9 k-points): 18 s (bands at 18 k-points) and 38 s (bands at 14 k-points) on 16 vCPUs.", "Together these used 50 vCPU-minutes."]}}